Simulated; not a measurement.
{"formula": "TbCoSn", "space_group": "Pnma", "property": "Mössbauer parameters", "of": {"nucleus": "119Sn"}, "method": {"name": "r²SCAN", "program": "our DFT code", "known_error": "In our tests its isomer shifts missed 27 measured ones by 0.12 mm/s on average, and its splittings were typically a quarter off, and too large for tin(II)."}, "notes": ["The parameters are for atoms at rest. Velocities are for the γ ray of 23.87 keV. The splitting has the sign of eQVzz, for the excited level's tabulated quadrupole moment Q of −132 mb (Stone, IAEA, INDC(NDS)-0833, 2021).", "The hyperfine field rests on the calculated magnetic order, leaves out its orbital and dipolar parts, and isn't given as a value. At Sb in Pd₂MnSb it was 15% too large (Phys. Rev. C 13, OSTI 7362589).", "The isomer shift is against CaSnO₃ or SnO₂, from the density at the nucleus by a straight line that is fitted to the measured shifts of 27 sites. How well it ranks similar crystals hasn't been tested. Any hyperfine field from the 4f moments of Tb is left out.", "Spin–orbit coupling is left out, which can move the gradients at and beside Sn. In our tests it moved some heavy elements' by next to nothing, and Bi's in Bi₂Se₃ by over half.", "The gradients are those of the magnetic state, whose order, uneven filling of the orbitals or slight distortion can give a site a gradient or an asymmetry that the structure's symmetry forbids.", "The remaining notes are on the crystal's structure and ground state.", "A real form can lie above another if it is made at high pressure or temperature. DFT can also misrank two forms, as r²SCAN puts rutile above anatase, and hcp Co above bcc.", "Tb is calculated as trivalent, with its 4f electrons held in the core, so their moment and levels are left out. Its PAW file is pslibrary's, regenerated with an added f projector that was set by agreement with VASP.", "r²SCAN puts the magnetic metals Cr, Fe and Co too low in energy beside many of their compounds, so one that has been made can seem unstable, most of all where that element is among its competing phases.", "The ground state's values with spin–orbit coupling are our DFT code's without it, plus the changes that VASP finds in r²SCAN, since our DFT code can't add it with our PAW files that hold 4f electrons in the core.", "r²SCAN can give a metal moments that are too large, or that the real one lacks, and can choose the wrong order."], "caution": "The crystal's structure or ground state is in some doubt; see the notes after the results.", "values": {"sites": {"Sn": {"isomer_shift_mm_per_s": 1.63, "quadrupole_splitting_mm_per_s": -0.45, "Vzz_1e21_V_per_m2": 5.07, "asymmetry": 0.65, "Vzz_axis": "at 81° to its shortest bond (to Co)", "contact_hyperfine_field_T": null}}}, "structure": {"cell": {"a": 7.4, "b": 4.599, "c": 7.443}, "sites": [["Tb", "4c", 0.0248, 0.25, 0.2108], ["Co", "4c", 0.3437, 0.25, 0.9333], ["Sn", "4c", 0.2071, 0.25, 0.6029]], "relaxed_in": "r²SCAN", "starting_structure": "a calculated one from the Materials Project"}, "ground_state": {"method": "r²SCAN", "program": "our DFT code", "energy_above_hull_meV_per_atom": 64, "magnetic_order_without_4f_moments": "antiferromagnetic"}, "notes_on_the_results": {"notes": ["At Sn the calculation gives a contact hyperfine field of size 6.2 T.", "By Löwdin's projections, Sn's valence shell holds 1.36 s and 3.30 p electrons, of which the p orbital along the axis of Vzz holds 1.09 electrons, and the two across it 1.10 each on average. These counts move charge from anions to cations, so they compare only between sites with like neighbours, and to about 0.03 electron. In our tests an imbalance of under 0.2 electron followed the gradient poorly. In a few test crystals an s electron was worth about +3.6 mm/s of shift, and a p electron −0.4.", "The remaining notes are on the crystal's structure and ground state.", "Another structure of this formula, one built by analogy with a form of TbCoSi, in space group P4/nmm, lies 25 meV per atom below the crystal."]}, "run_times": {"this_property": ["Our DFT code, r²SCAN single point with electric field gradients, 2 runs (12 atoms, spin-polarised): 62 s (350 k-points) and 2.1 min (720 k-points) on 16 vCPUs (AMD EPYC).", "Our DFT code, r²SCAN single point (12 atoms, 350 k-points, spin-polarised): 73 s on 16 vCPUs (AMD EPYC).", "Together these used 70 vCPU-minutes."]}}